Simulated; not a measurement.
{"formula": "K2U2O7", "space_group": "P2_1/c", "property": "Seebeck coefficient against doping and temperature", "of": {"carriers": "holes"}, "method": {"name": "Boltzmann equation at a constant relaxation time, on r²SCAN's bands with spin–orbit coupling", "program": "The DFT code and BoltzTraP2 26.3.1", "known_error": "In our only tests with gaps over 1 eV in r²SCAN, on three oxides and TiCoSb, whose gaps reach 2.2 eV, it fell short of all 14 measured coefficients, typically by a third. Our checks add no k-points between the lines that a note describes, so a value can occasionally be off by several times what they show, above all where many bands cross near an edge, as in a supercell."}, "notes": ["Each mass is that of one parabolic band with as many holes and the same conductivity or Seebeck coefficient.", "The values without an axis are for grains of all orientations side by side. In so low a symmetry the axes are the conductivity's principal ones, which are found anew at each doping and temperature.", "While one sign of carrier conducts, the coefficient depends on how the relaxation time changes with energy, and not on its length. The second set of values has scattering in proportion to the density of states, which in doped crystals missed measurements by more, nearly always falling short, and sometimes had the wrong sign.", "The highest power factor is sought among the dopings of 10¹⁷ to 10²¹ per cm³ that give the coefficient the carriers' own sign, and leave the Fermi level within 0.5 eV of the gap.", "Doping only moves the Fermi level in the static crystal's bands, which is crude at 10²¹ per cm³. Phonon drag and polarons are left out, and whether the crystal can be so doped or so heated isn't calculated.", "The remaining notes are on the crystal's structure and ground state.", "Where empty 5f levels set the gap, that in r²SCAN can be far narrower than a hybrid functional's, and we haven't tested it against measurement.", "With spin–orbit coupling a gap in r²SCAN is usually too narrow, so it needn't be nearer the real one than the gap without."], "caution": "Some of these results are doubtful; see the notes after them.", "values": {"net_doping_per_cm3": [1e+18, 1e+19, 1e+20, 1e+21], "seebeck_coefficient_microvolt_per_K": {"300 K": [631, 433, 240, 82], "600 K": [715, 517, 320, 134], "900 K": [751, 556, 358, 164]}, "seebeck_coefficient_with_scattering_by_density_of_states_microvolt_per_K": {"300 K": [581, 384, 193, 45], "600 K": [665, 467, 271, 93], "900 K": [707, 514, 316, 128]}, "seebeck_coefficient_by_axis_microvolt_per_K": {"best conducting": {"300 K": [621, 424, 230, 94], "600 K": [726, 527, 331, 145], "900 K": [760, 566, 368, 172]}, "second": {"300 K": [636, 438, 245, 63], "600 K": [690, 491, 294, 100], "900 K": [721, 522, 324, 187]}, "third": {"300 K": [639, 441, 249, null], "600 K": [733, 535, 338, 156], "900 K": [770, 578, 380, 124]}}, "conductivity_over_relaxation_time_1e18_per_ohm_m_s": {"300 K": [0.0093, 0.093, 0.92, 8.1], "600 K": [0.0081, 0.081, 0.8, 7.1], "900 K": [0.0069, 0.068, 0.68, 6.1]}, "conductivity_over_relaxation_time_by_axis_1e18_per_ohm_m_s": {"best conducting": {"300 K": [0.011, 0.11, 1.1, 9.5], "600 K": [0.0093, 0.093, 0.93, 8.8], "900 K": [0.0083, 0.083, 0.82, 7.7]}, "second": {"300 K": [0.01, 0.1, 0.99, 8.4], "600 K": [0.0085, 0.085, 0.83, 6.4], "900 K": [0.0063, 0.062, 0.61, 5.8]}, "third": {"300 K": [0.0067, 0.067, 0.67, 6.5], "600 K": [0.0064, 0.064, 0.64, 6.2], "900 K": [0.006, 0.06, 0.6, 4.9]}}, "undoped_seebeck_coefficient_microvolt_per_K": {"900 K": -48}, "undoped_seebeck_coefficient_with_scattering_by_density_of_states_microvolt_per_K": {"900 K": -268}, "undoped_seebeck_coefficient_by_axis_microvolt_per_K": {"best conducting": {"900 K": -138}, "second": {"900 K": -315}, "third": {"900 K": 994}}, "undoped_conductivity_over_relaxation_time_1e18_per_ohm_m_s": {"900 K": 0.00055}, "undoped_conductivity_over_relaxation_time_by_axis_1e18_per_ohm_m_s": {"best conducting": {"900 K": 0.00074}, "second": {"900 K": 0.00068}, "third": {"900 K": 0.00024}}, "undoped_carriers_of_each_sign_per_cm3": {"900 K": 3.8e+16}, "fermi_level_below_the_valence_band_top_eV": {"300 K": [-0.13, -0.07, 0.0, 0.11], "600 K": [-0.31, -0.19, -0.07, 0.09], "900 K": [-0.51, -0.34, -0.15, 0.05]}, "conductivity_mass_in_electron_masses": {"300 K": [3.0, 3.0, 3.1, 3.5], "600 K": [3.5, 3.5, 3.5, 3.9], "900 K": [4.1, 4.1, 4.2, 4.6]}, "seebeck_mass_in_electron_masses": {"300 K": [2.9, 2.9, 2.9, 2.9], "600 K": [2.8, 2.8, 2.8, 2.6], "900 K": [2.5, 2.5, 2.5, 2.3]}, "highest_power_factor_over_relaxation_time_1e10_W_per_m_K2_s": {"300 K": 6.6, "600 K": 14, "900 K": 17}, "doping_at_that_power_factor_per_cm3": {"300 K": 4e+20, "600 K": 6e+20, "900 K": 8e+20}, "seebeck_coefficient_at_that_power_factor_microvolt_per_K": {"300 K": 145, "600 K": 170, "900 K": 183}, "gap_of_these_bands_eV": 1.55}, "structure": {"cell": {"a": 7.02, "b": 8.006, "c": 6.972, "beta": 109.76}, "sites": [["K", "4e", 0.4941, 0.1191, 0.2287], ["U", "4e", 0.0064, 0.6228, 0.7776], ["O", "2a", 0, 0, 0], ["O", "4e", 0.0173, 0.6383, 0.1098], ["O", "4e", 0.2748, 0.1376, 0.8155], ["O", "4e", 0.2876, 0.6202, 0.8713]], "relaxed_in": "r²SCAN", "starting_structure": "a measured one from the Crystallography Open Database"}, "ground_state": {"method": "r²SCAN", "program": "dft", "energy_above_hull_meV_per_atom": 0, "magnetic_order": "none"}, "notes_on_the_results": {"notes": ["Those differ slightly, which adds to the error of any difference between the runs, and can by itself fail a check.", "The bands have a gap of 1.55 eV, against a gap of 2.06 eV without spin–orbit coupling. r²SCAN puts empty f bands too low and filled ones too high, so these results would be unreliable if the narrow f bands of U lay near a band edge, which this calculation doesn't tell.", "Within 0.3 eV of their top, the valence bands have maxima at Γ (one valley) and at the zone-boundary point k = (0, 0, 0.5) (one valley, 0.30 eV lower). Here k is in the reciprocal axes of the conventional cell. Valleys with a barrier of under 15 meV between them count as one. Where two bands cross, the interpolation can make the crossing look like a valley.", "The sums count the calculated bands' states within 1.2 eV of the band edges, with BoltzTraP2's limit on the Fermi function's argument (fd._FD_XMAX) set to 60. For the second set, our script finds the mean squared velocity at each energy in bins of 0.005 meV, on up to eight randomly shifted k-meshes.", "BoltzTraP2 interpolated the bands from 432 k-points that symmetry leaves distinct, and misses further points near the edges by about 1 meV. The crystal's lattice planes lie up to 8.0 Å apart, so each k-point near a band edge was put on a line of 16 across the zone, at right angles to those planes. As a check, the sums were repeated with lines of half as many, and with a Fourier series that is smoother from one line to the next, each time with other random shifts. That changes the given tables of Seebeck coefficients and conductivities by 5% or less, with a coefficient's size taken as at least 86 μV/K and at most 500. Any that it changes by over 5%, or doesn't give, is null, as is an axis's coefficient wherever its conductivity is. So is any mass or power factor that rests on one, or itself changes by over 10%, or whose best doping isn't settled.", "The undoped values hang on the gap, and the coefficient above all on the assumption that electrons and holes have the same relaxation time. At 900 K they hold only for a perfect crystal, since a real one's defects can outnumber so few carriers. At 300 and 600 K so few carriers cross the gap that they aren't given.", "The remaining notes are on the crystal's structure and ground state.", "Its volume ends 5% larger than in the measured structure from which it began, which is beyond the usual error.", "The crystal's relaxation began in space group P2_1 with 22 atoms in the primitive cell, and ended within 0.03 Å of the higher symmetry of space group P2_1/c."]}, "run_times": {"this_property": ["r²SCAN+SOC single point with band energies, 2 runs (22 atoms, 36 k-points): 81 s (bands at 40 k-points) and 3.0 min (bands at 133 k-points) on 16 vCPUs (Intel Xeon).", "r²SCAN+SOC single point with band energies, 2 runs (22 atoms, 36 k-points): 12 min (bands at 146 k-points) and 12 min (bands at 147 k-points) on 16 vCPUs (Intel Xeon).", "BoltzTraP2, band interpolation and Boltzmann transport, 3 runs (22 atoms, 17 bands): from 11 s (218 irreducible k-points) to 15 s (432 irreducible k-points) on 4 vCPUs (AMD EPYC), summing to 37 s.", "BoltzTraP2, band interpolation and search for valleys (22 atoms, 17 bands, 145 irreducible k-points): 2 s on 4 vCPUs (AMD EPYC).", "Together these used 7.7 vCPU-hours."]}}